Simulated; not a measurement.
{"formula": "C14H28N2O6", "space_group": "P-1", "property": "band gap", "method": {"name": "HSE06, without phonons or spin–orbit coupling, but for the values that name the coupling", "program": "dft", "known_error": "In our tests on crystals of molecules or rare-gas atoms, HSE06's gap was 2 to 4.6 eV narrower than our G₀W₀'s and 3.8 narrower than one measured band gap, though 0.3 above one edge of absorption."}, "notes": ["HSE06's band edges were sought on its k-mesh, at points where the ground state's bands lie at or near their edges, and where its own levels pointed to a narrower gap. So a place that symmetry doesn't fix is usually taken from those bands, and is only rough.", "Coordinates of k are in the reciprocal axes of the conventional cell."], "values": {"band_gap_eV": 6.81, "gap_type": "indirect, but nearly direct", "valence_top_at": "zone-boundary point k = (0.5, 0.5, 0)", "conduction_bottom_at": "near k = (0.13, 0.46, 0.35)", "least_direct_gap_eV": 6.84, "least_direct_gap_at": "near k = (0.49, 0.23, 0.57)", "band_gap_with_spin_orbit_eV": 6.81}, "structure": {"cell": {"a": 5.74, "b": 7.407, "c": 9.586, "alpha": 79.56, "beta": 77.72, "gamma": 81.35}, "sites": [["C", "2i", 0.0134, 0.2623, 0.428], ["C", "2i", 0.0942, 0.0554, 0.4497], ["C", "2i", 0.2013, 0.3763, 0.3298], ["C", "2i", 0.2036, 0.1718, 1.0054], ["C", "2i", 0.2782, 0.0797, 0.777], ["C", "2i", 0.3373, 0.3389, 0.9463], ["C", "2i", 0.4172, 0.2425, 0.7093], ["H", "2i", 0.0253, 0.6875, 0.4674], ["H", "2i", 0.0105, 0.2072, 1.0051], ["H", "2i", 0.0885, 0.1177, 0.7678], ["H", "2i", 0.1351, 0.0081, 0.3444], ["H", "2i", 0.1545, 0.7094, 0.6127], ["H", "2i", 0.1441, 0.4411, 0.7786], ["H", "2i", 0.2289, 0.1205, 0.1158], ["H", "2i", 0.2628, 0.0284, 0.4899], ["H", "2i", 0.2602, 0.4529, 1.006], ["H", "2i", 0.352, 0.9601, 0.7231], ["H", "2i", 0.4007, 0.2876, 0.5964], ["H", "2i", 0.3932, 0.7914, 0.2849], ["H", "2i", 0.4271, 0.5103, 0.7468], ["H", "2i", 0.4734, 0.6955, 0.047], ["O", "2i", 0.133, 0.5194, 0.2476], ["O", "2i", 0.2952, 0.0246, 0.9248], ["O", "2i", 0.4182, 0.3244, 0.3382], ["N", "2i", 0.3239, 0.3982, 0.7915]], "relaxed_in": "r²SCAN+rVV10", "starting_structure": "a measured one from the Crystallography Open Database"}, "ground_state": {"method": "r²SCAN+rVV10", "program": "dft", "energy_above_hull_meV_per_atom": 130, "band_gap_eV": 5.5, "magnetic_order": "none"}, "notes_on_the_results": {"notes": ["Spin–orbit coupling doesn't change the gap in r²SCAN on this structure, and so is taken not to change HSE06's."]}, "run_times": {"this_property": ["HSE06 single point with band energies (50 atoms, 18 k-points, bands at 9 k-points): 17 s on 16 vCPUs (AMD EPYC).", "r²SCAN single point, 2 runs (50 atoms): 7 s (24 k-points) and 17 s (105 k-points) on 16 vCPUs (AMD EPYC).", "r²SCAN single point with band energies, 3 runs (50 atoms, 24 k-points): from 9 s (bands at 30 k-points) to 13 s (bands at 75 k-points) on 16 vCPUs (AMD EPYC), summing to 32 s.", "r²SCAN+SOC single point with band energies (50 atoms, 24 k-points, with a search for the band edges over many further k-points): 21 s on 16 vCPUs (AMD EPYC).", "Together these used 25 vCPU-minutes.", "Of these, the runs added for a study of the band edges with spin–orbit coupling (methods run: r²SCAN, r²SCAN+SOC) used 21 vCPU-minutes.", "A calculation may also rest on runs that weren't added for it."]}}